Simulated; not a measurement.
{"formula": "Sr3Ti2VO8", "space_group": "P-3m1", "property": "magnetic ground state among collinear orders", "method": {"name": "r²SCAN+U (U = 1.4 eV on Ti and 1 eV on V)", "program": "dft", "known_error": "On oxides and halides with a U in our tests, it told rightly whether a magnet has a net moment or is an antiferromagnet in 158 of 184, missed measured ordered moments by 0.3 μB on average, and gave an order to 10 of 11 that really have none. Its competing phases and elements may have used any of our builds. Put on one zero, their energies agreed within 0.13 meV per atom in nine of ten, but about one magnetic run in fifty ended in another state."}, "notes": ["The moments are spins alone, and a site's is that within a sphere whose radius is about 0.4 of its atom's shortest bond.", "In our tests on oxides, the gap in r²SCAN with a U missed measured ones by 0.5 eV on average, and was about as often too wide as too narrow.", "The nearest spins form triangles, whose three spins can't all be opposed. So a non-collinear order, which this search leaves out, may be lower."], "caution": "Some of these results are doubtful; see the notes after them.", "values": {"magnetic_order": "antiferromagnetic", "kind_of_order_is_decided_in_this_method": true, "net_moment_μB_per_formula_unit": 0.0, "site_moments_μB": {"V": [2.09, -2.09]}, "list_of_orders": [{"order": "the ground state's order (spins opposed in 2/3 of the V–V pairs at 5.65 Å and all at 7.18 Å)", "energy_meV_per_magnetic_atom": -7.5}, {"order": "spins opposed in 2/3 of the V–V pairs at 5.65 Å and none at 7.18 Å", "energy_meV_per_magnetic_atom": -7.2}, {"order": "spins opposed in none of the V–V pairs at 5.65 Å and all at 7.18 Å", "energy_meV_per_magnetic_atom": -0.8}, {"order": "parallel spins", "energy_meV_per_magnetic_atom": 0}]}, "structure": {"cell": {"a": 5.649, "c": 7.18}, "sites": [["Sr", "1a", 0, 0, 0], ["Sr", "2d", "1/3", "2/3", 0.3624], ["Ti", "2d", "1/3", "2/3", 0.7946], ["V", "1b", 0, 0, 0.5], ["O", "2d", "1/3", "2/3", 0.0425], ["O", "6i", 0.1656, 0.8344, 0.6847]], "relaxed_in": "r²SCAN+U (U = 1.4 eV on Ti and 1 eV on V)", "starting_structure": "a calculated one from the Alexandria database"}, "ground_state": {"method": "r²SCAN+U", "program": "dft", "energy_above_hull_meV_per_atom": 92}, "notes_on_the_results": {"notes": ["By their coarse meshes of k-points, the list's energies can be several meV off.", "The lowest calculated mixture of competing phases rests on the fitted energy of V, with which that metal's compounds are usually off by 0.1 eV for each of its atoms, and seldom by over 0.3. Alloys and other metal-rich compounds of V are left out in r²SCAN+U, and one of them might lower the mixture.", "Spins are opposed in 2/3 of the V–V pairs at 5.65 Å and in all at 7.18 Å. The spins form alternating (011) layers, 4.0 Å apart.", "This is the lowest state found from five collinear starts. The list's distances and energies, per V, are from rougher runs with fewer k-points, on the structure relaxed from parallel spins. With the full k-points, and relaxed only where that promised a gain, this state lies 7.5 meV per V below parallel spins. Relaxing this order promised next to no gain, so its structure is the one to which the parallel start relaxed. The list leaves out the state without moments, which lies at +2459."]}}